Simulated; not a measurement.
{"material": "amorphous Be₀.₉Hf₀.₁O₁.₁ on GaN", "family": "amorphous insulators on GaN and silicon carbide", "design": {"channel": "GaN", "host": "Be", "guest": "Hf", "share": 0.1, "nitrogen": 0}, "what": "one periodic stack of amorphous Be₀.₉Hf₀.₁O₁.₁ and GaN(0001), with two interfaces", "formula": "Be63Ga120Hf7H18N120O86", "method": "Quenched from the melt with the learned potential PET-MAD, and partly relaxed in r²SCAN with the channel's inner planes held. The barriers use this stack's line-up, HSE06 edges for the channel, and dielectric-dependent PBE0 edges for the vibrating glass. The channel is two mirrored halves, whose backs are capped with hydrogen and face each other across a gap.", "check_against_measurements": {"summary": "Barriers for holes were compared with 18 photoemission values from three groups, mostly of simple oxides on GaN. A change of insulator within one group's values was 0.63 eV off, against 1.03 eV for predicting no change, but among the metal oxides alone it was hardly better than predicting no change. Barriers for electrons failed the same check (1.6 eV off, no better than no change), and oxynitrides, the interface's own dipole and the other properties are unchecked.", "properties": {"barrier for holes": {"bar": "missed, with an error in a change of 0.63 eV, where 0.5 was allowed and predicting no change gives 1.03", "least_change_taken_as_resolved": "0.65 eV"}}, "failed": {"barrier for electrons": "an error in a change of 1.63 eV, against a bar of 0.50 and 1.60 for predicting no change"}}, "known_limit": "Against 12 measured cases on GaN and SiC, ten of this method's conduction edges were within about 0.8 eV, as often high as low. MgO's was about 3 eV too low, and that of an oxide of Al and Ti 1.5 eV too high. So a change in the barrier for electrons between insulators was no better than predicting none.", "caveats": ["By our own rule, a cell is partly crystallised if its cations' strongest Bragg peak is over half a perfect crystal's. Glassy ones have 0.15 to 0.4 of it, and some lie between.", "The hybrid's gaps of these glasses can miss those of real films by about 2 eV either way. Silica's is 9.9 eV against a measured 8.9 (Afanas'ev and Stesmans, 2000), and MgO's barriers on GaN are 2.3 eV for holes and 0.1 for electrons, against a measured 1.2 and 2.8 (Supardan and colleagues, 2019)."], "quench_ps": 14.1, "partly_crystallised": false, "strongest_bragg_peak_of_the_cations": 0.171, "barriers_ev": {"electrons": 2.406, "holes": 2.104}, "r2scan_gap_at_one_k_point_ev": 2.308, "largest_force_left_ev_angstrom": 0.055, "structure_from_learned_potential": {"lattice_angstrom": [[9.567, 5.524, 0.0], [-9.567, 5.524, 0.0], [0.0, 0.0, 44.427]], "sites_fractional": [["Ga", 0.0003, 0.4988, 0.6294], ["Ga", 0.1579, 0.8266, 0.6301], ["Ga", 0.9882, 0.9885, 0.6303], ["Ga", 0.1724, 0.3311, 0.6336], ["Ga", 0.3268, 0.6616, 0.6314], ["Ga", 0.3136, 0.1512, 0.6326], ["Ga", 0.4967, 0.4895, 0.6342], ["Ga", 0.6628, 0.829, 0.6317], ["Ga", 0.4997, 0.0007, 0.6301], ["Ga", 0.666, 0.3284, 0.6301], ["Ga", 0.8301, 0.6617, 0.6299], ["Ga", 0.8374, 0.1685, 0.6315], ["N", 0.1648, 0.6643, 0.6161], ["N", 0.3278, 0.9935, 0.6174], ["N", 0.155, 0.159, 0.6165], ["N", 0.337, 0.4996, 0.6181], ["N", 0.4956, 0.8294, 0.6183], ["N", 0.4908, 0.3195, 0.6187], ["N", 0.6609, 0.66, 0.6179], ["N", 0.8264, 0.9977, 0.6171], ["N", 0.6702, 0.1659, 0.6161], ["N", 0.8313, 0.4955, 0.6161], ["N", 0.9927, 0.8269, 0.6147], ["N", 0.0063, 0.3343, 0.6175], ["Ga", 0.1668, 0.6667, 0.5725], ["Ga", 0.3325, 0.9997, 0.5732], ["Ga", 0.1652, 0.1661, 0.5731], ["Ga", 0.3341, 0.4996, 0.5738], ["Ga", 0.4995, 0.8325, 0.5735], ["Ga", 0.4982, 0.3314, 0.5739], ["Ga", 0.6654, 0.6655, 0.5736], ["Ga", 0.8326, 0.9999, 0.5731], ["Ga", 0.6678, 0.1669, 0.5726], ["Ga", 0.8333, 0.4997, 0.5724], ["Ga", 0.9992, 0.8328, 0.572], ["Ga", 0.0016, 0.3332, 0.5734], ["N", 0.0, 0.5, 0.5587], ["N", 0.1667, 0.8333, 0.5587], ["N", 0.0, 0.0, 0.5587], ["N", 0.1667, 0.3333, 0.5587], ["N", 0.3333, 0.6667, 0.5587], ["N", 0.3333, 0.1667, 0.5587], ["N", 0.5, 0.5, 0.5587], ["N", 0.6667, 0.8333, 0.5587], ["N", 0.5, 0.0, 0.5587], ["N", 0.6667, 0.3333, 0.5587], ["N", 0.8333, 0.6667, 0.5587], ["N", 0.8333, 0.1667, 0.5587], ["Ga", 0.0, 0.5, 0.5146], ["Ga", 0.1667, 0.8333, 0.5146], ["Ga", 0.0, 0.0, 0.5146], ["Ga", 0.1667, 0.3333, 0.5146], ["Ga", 0.3333, 0.6667, 0.5146], ["Ga", 0.3333, 0.1667, 0.5146], ["Ga", 0.5, 0.5, 0.5146], ["Ga", 0.6667, 0.8333, 0.5146], ["Ga", 0.5, 0.0, 0.5146], ["Ga", 0.6667, 0.3333, 0.5146], ["Ga", 0.8333, 0.6667, 0.5146], ["Ga", 0.8333, 0.1667, 0.5146], ["N", 0.1667, 0.6667, 0.5002], ["N", 0.3333, 1.0, 0.5002], ["N", 0.1667, 0.1667, 0.5002], ["N", 0.3333, 0.5, 0.5002], ["N", 0.5, 0.8333, 0.5002], ["N", 0.5, 0.3333, 0.5002], ["N", 0.6667, 0.6667, 0.5002], ["N", 0.8333, 1.0, 0.5002], ["N", 0.6667, 0.1667, 0.5002], ["N", 0.8333, 0.5, 0.5002], ["N", 0.0, 0.8333, 0.5002], ["N", 1.0, 0.3333, 0.5002], ["Ga", 0.1667, 0.6667, 0.4562], ["Ga", 0.3333, 1.0, 0.4562], ["Ga", 0.1667, 0.1667, 0.4562], ["Ga", 0.3333, 0.5, 0.4562], ["Ga", 0.5, 0.8333, 0.4562], ["Ga", 0.5, 0.3333, 0.4562], ["Ga", 0.6667, 0.6667, 0.4562], ["Ga", 0.8333, 1.0, 0.4562], ["Ga", 0.6667, 0.1667, 0.4562], ["Ga", 0.8333, 0.5, 0.4562], ["Ga", 0.0, 0.8333, 0.4562], ["Ga", 1.0, 0.3333, 0.4562], ["N", 0.0, 0.5, 0.4418], ["N", 0.1667, 0.8333, 0.4418], ["N", 0.0, 0.0, 0.4418], ["N", 0.1667, 0.3333, 0.4418], ["N", 0.3333, 0.6667, 0.4418], ["N", 0.3333, 0.1667, 0.4418], ["N", 0.5, 0.5, 0.4418], ["N", 0.6667, 0.8333, 0.4418], ["N", 0.5, 0.0, 0.4418], ["N", 0.6667, 0.3333, 0.4418], ["N", 0.8333, 0.6667, 0.4418], ["N", 0.8333, 0.1667, 0.4418], ["Ga", 0.0, 0.5, 0.3977], ["Ga", 0.1667, 0.8333, 0.3977], ["Ga", 0.0, 0.0, 0.3977], ["Ga", 0.1667, 0.3333, 0.3977], ["Ga", 0.3333, 0.6667, 0.3977], ["Ga", 0.3333, 0.1667, 0.3977], ["Ga", 0.5, 0.5, 0.3977], ["Ga", 0.6667, 0.8333, 0.3977], ["Ga", 0.5, 0.0, 0.3977], ["Ga", 0.6667, 0.3333, 0.3977], ["Ga", 0.8333, 0.6667, 0.3977], ["Ga", 0.8333, 0.1667, 0.3977], ["N", 0.1667, 0.6667, 0.3833], ["N", 0.3333, 1.0, 0.3833], ["N", 0.1667, 0.1667, 0.3833], ["N", 0.3333, 0.5, 0.3833], ["N", 0.5, 0.8333, 0.3833], ["N", 0.5, 0.3333, 0.3833], ["N", 0.6667, 0.6667, 0.3833], ["N", 0.8333, 1.0, 0.3833], ["N", 0.6667, 0.1667, 0.3833], ["N", 0.8333, 0.5, 0.3833], ["N", 0.0, 0.8333, 0.3833], ["N", 1.0, 0.3333, 0.3833], ["H", 0.3333, 1.0, 0.3603], ["H", 0.1667, 0.1667, 0.3603], ["H", 0.3333, 0.5, 0.3603], ["H", 0.5, 0.8333, 0.3603], ["H", 0.6667, 0.6667, 0.3603], ["H", 0.6667, 0.1667, 0.3603], ["H", 0.8333, 0.5, 0.3603], ["H", 0.0, 0.8333, 0.3603], ["H", 1.0, 0.3333, 0.3603], ["Ga", 0.0054, 0.5017, 0.0018], ["Ga", 0.1728, 0.8298, 0.9993], ["Ga", 0.0014, 0.9978, 0.001], ["Ga", 0.1749, 0.333, 0.0003], ["Ga", 0.337, 0.6608, 0.0], ["Ga", 0.3342, 0.166, 0.0016], ["Ga", 0.5069, 0.5047, 0.0014], ["Ga", 0.6766, 0.8528, 0.9964], ["Ga", 0.5026, 0.0004, 0.9993], ["Ga", 0.6719, 0.3404, 0.9995], ["Ga", 0.844, 0.673, 0.9996], ["Ga", 0.8463, 0.1735, 0.9993], ["N", 0.1737, 0.6662, 0.0153], ["N", 0.3369, 0.9989, 0.0143], ["N", 0.1672, 0.1638, 0.0151], ["N", 0.3393, 0.4999, 0.0158], ["N", 0.5033, 0.8343, 0.0129], ["N", 0.5029, 0.3339, 0.0148], ["N", 0.6766, 0.6794, 0.012], ["N", 0.8398, 0.0064, 0.0155], ["N", 0.6729, 0.1703, 0.0118], ["N", 0.8371, 0.5037, 0.0149], ["N", 0.0103, 0.8363, 0.0149], ["N", 0.0105, 0.3383, 0.0153], ["Ga", 0.1678, 0.6667, 0.0586], ["Ga", 0.3334, 0.9991, 0.0583], ["Ga", 0.1662, 0.1662, 0.0587], ["Ga", 0.3337, 0.4999, 0.0589], ["Ga", 0.5009, 0.8332, 0.0576], ["Ga", 0.5005, 0.3335, 0.0586], ["Ga", 0.6689, 0.6699, 0.0572], ["Ga", 0.8338, 0.0005, 0.0585], ["Ga", 0.6679, 0.1673, 0.0574], ["Ga", 0.8337, 0.5007, 0.0585], ["Ga", 0.0018, 0.8339, 0.0584], ["Ga", 0.0015, 0.3338, 0.0586], ["N", 0.0, 0.5, 0.0729], ["N", 0.1667, 0.8333, 0.0729], ["N", 0.0, 0.0, 0.0729], ["N", 0.1667, 0.3333, 0.0729], ["N", 0.3333, 0.6667, 0.0729], ["N", 0.3333, 0.1667, 0.0729], ["N", 0.5, 0.5, 0.0729], ["N", 0.6667, 0.8333, 0.0729], ["N", 0.5, 0.0, 0.0729], ["N", 0.6667, 0.3333, 0.0729], ["N", 0.8333, 0.6667, 0.0729], ["N", 0.8333, 0.1667, 0.0729], ["Ga", 0.0, 0.5, 0.1169], ["Ga", 0.1667, 0.8333, 0.1169], ["Ga", 0.0, 0.0, 0.1169], ["Ga", 0.1667, 0.3333, 0.1169], ["Ga", 0.3333, 0.6667, 0.1169], ["Ga", 0.3333, 0.1667, 0.1169], ["Ga", 0.5, 0.5, 0.1169], ["Ga", 0.6667, 0.8333, 0.1169], ["Ga", 0.5, 0.0, 0.1169], ["Ga", 0.6667, 0.3333, 0.1169], ["Ga", 0.8333, 0.6667, 0.1169], ["Ga", 0.8333, 0.1667, 0.1169], ["N", 0.1667, 0.6667, 0.1313], ["N", 0.3333, 1.0, 0.1313], ["N", 0.1667, 0.1667, 0.1313], ["N", 0.3333, 0.5, 0.1313], ["N", 0.5, 0.8333, 0.1313], ["N", 0.5, 0.3333, 0.1313], ["N", 0.6667, 0.6667, 0.1313], ["N", 0.8333, 1.0, 0.1313], ["N", 0.6667, 0.1667, 0.1313], ["N", 0.8333, 0.5, 0.1313], ["N", 0.0, 0.8333, 0.1313], ["N", 1.0, 0.3333, 0.1313], ["Ga", 0.1667, 0.6667, 0.1754], ["Ga", 0.3333, 1.0, 0.1754], ["Ga", 0.1667, 0.1667, 0.1754], ["Ga", 0.3333, 0.5, 0.1754], ["Ga", 0.5, 0.8333, 0.1754], ["Ga", 0.5, 0.3333, 0.1754], ["Ga", 0.6667, 0.6667, 0.1754], ["Ga", 0.8333, 1.0, 0.1754], ["Ga", 0.6667, 0.1667, 0.1754], ["Ga", 0.8333, 0.5, 0.1754], ["Ga", 0.0, 0.8333, 0.1754], ["Ga", 1.0, 0.3333, 0.1754], ["N", 0.0, 0.5, 0.1898], ["N", 0.1667, 0.8333, 0.1898], ["N", 0.0, 0.0, 0.1898], ["N", 0.1667, 0.3333, 0.1898], ["N", 0.3333, 0.6667, 0.1898], ["N", 0.3333, 0.1667, 0.1898], ["N", 0.5, 0.5, 0.1898], ["N", 0.6667, 0.8333, 0.1898], ["N", 0.5, 0.0, 0.1898], ["N", 0.6667, 0.3333, 0.1898], ["N", 0.8333, 0.6667, 0.1898], ["N", 0.8333, 0.1667, 0.1898], ["Ga", 0.0, 0.5, 0.2338], ["Ga", 0.1667, 0.8333, 0.2338], ["Ga", 0.0, 0.0, 0.2338], ["Ga", 0.1667, 0.3333, 0.2338], ["Ga", 0.3333, 0.6667, 0.2338], ["Ga", 0.3333, 0.1667, 0.2338], ["Ga", 0.5, 0.5, 0.2338], ["Ga", 0.6667, 0.8333, 0.2338], ["Ga", 0.5, 0.0, 0.2338], ["Ga", 0.6667, 0.3333, 0.2338], ["Ga", 0.8333, 0.6667, 0.2338], ["Ga", 0.8333, 0.1667, 0.2338], ["N", 0.1667, 0.6667, 0.2482], ["N", 0.3333, 1.0, 0.2482], ["N", 0.1667, 0.1667, 0.2482], ["N", 0.3333, 0.5, 0.2482], ["N", 0.5, 0.8333, 0.2482], ["N", 0.5, 0.3333, 0.2482], ["N", 0.6667, 0.6667, 0.2482], ["N", 0.8333, 1.0, 0.2482], ["N", 0.6667, 0.1667, 0.2482], ["N", 0.8333, 0.5, 0.2482], ["N", 0.0, 0.8333, 0.2482], ["N", 1.0, 0.3333, 0.2482], ["H", 0.3333, 1.0, 0.2712], ["H", 0.1667, 0.1667, 0.2712], ["H", 0.3333, 0.5, 0.2712], ["H", 0.5, 0.8333, 0.2712], ["H", 0.6667, 0.6667, 0.2712], ["H", 0.6667, 0.1667, 0.2712], ["H", 0.8333, 0.5, 0.2712], ["H", 0.0, 0.8333, 0.2712], ["H", 1.0, 0.3333, 0.2712], ["O", 0.0898, 0.8194, 0.8646], ["Be", 0.3586, 0.4844, 0.9476], ["O", 0.5869, 0.5838, 0.8588], ["Be", 0.8623, 0.9254, 0.889], ["Be", 0.4188, 0.0972, 0.9455], ["O", 0.2243, 0.6153, 0.9016], ["O", 0.0979, 0.8001, 0.6693], ["Be", 0.01, 0.8927, 0.8439], ["Be", 0.0805, 0.9283, 0.6821], ["Hf", 0.8684, 0.3509, 0.8473], ["O", 0.4311, 0.1067, 0.8585], ["Be", 0.432, 0.8486, 0.8303], ["Be", 0.7248, 0.7185, 0.8567], ["O", 0.5216, 0.853, 0.9143], ["Be", 0.7852, 0.8911, 0.7409], ["Hf", 0.7431, 0.1741, 0.7459], ["O", 0.8047, 0.7825, 0.7196], ["O", 0.2281, 0.3365, 0.6724], ["O", 0.2545, 0.3967, 0.7375], ["O", 0.777, 0.0212, 0.7186], ["O", 0.8668, 0.343, 0.7194], ["Hf", 0.3256, 0.778, 0.9322], ["Be", 0.5966, 0.098, 0.7969], ["Be", 0.6799, 0.4827, 0.6848], ["O", 0.1821, 0.8011, 0.7571], ["O", 0.9917, 0.4973, 0.9603], ["O", 0.0002, 0.6421, 0.9116], ["Be", 0.2432, 0.8587, 0.8711], ["Be", 0.9771, 0.6598, 0.6827], ["Be", 0.8061, 0.8012, 0.6845], ["O", 0.6559, 0.4831, 0.7216], ["Be", 0.9234, 0.8362, 0.9427], ["O", 0.8965, 0.6994, 0.9593], ["O", 0.4893, 0.1739, 0.9163], ["O", 0.2735, 0.7696, 0.8466], ["Be", 0.4837, 0.231, 0.7773], ["O", 0.6422, 0.8039, 0.7584], ["O", 0.8603, 0.7443, 0.8417], ["O", 0.5929, 0.1322, 0.7182], ["Be", 0.2999, 0.1957, 0.7539], ["O", 0.0401, 0.685, 0.8112], ["O", 0.1998, 0.1819, 0.91], ["O", 0.7609, 0.8932, 0.812], ["O", 0.8172, 0.6327, 0.6724], ["O", 0.3528, 0.4572, 0.912], ["Be", 0.9607, 0.3578, 0.9449], ["Hf", 0.6975, 0.313, 0.9149], ["O", 0.0144, 0.1661, 0.8112], ["Be", 0.9592, 0.5198, 0.797], ["O", 0.8055, 0.4721, 0.8146], ["Be", 0.4409, 0.5347, 0.8437], ["Be", 0.9082, 0.1272, 0.698], ["O", 0.3428, 0.632, 0.9584], ["O", 0.3269, 0.9617, 0.7093], ["Be", 0.195, 0.8832, 0.7277], ["Be", 0.8762, 0.0535, 0.9474], ["O", 0.9153, 0.2123, 0.9598], ["Be", 0.6658, 0.3274, 0.8091], ["Be", 0.4117, 0.0696, 0.8919], ["O", 0.7121, 0.8502, 0.8711], ["Be", 0.085, 0.6895, 0.844], ["O", 0.1474, 0.1548, 0.7625], ["O", 0.5332, 0.0427, 0.6698], ["O", 0.6681, 0.3729, 0.9585], ["Be", 0.6179, 0.9883, 0.9358], ["Be", 0.1116, 0.2608, 0.7431], ["O", 0.2936, 0.6507, 0.6733], ["O", 0.9166, 0.8351, 0.9074], ["O", 0.8969, 0.1956, 0.8625], ["O", 0.4466, 0.3467, 0.7632], ["O", 0.8684, 0.2068, 0.673], ["O", 0.0488, 0.5442, 0.8612], ["Be", 0.8598, 0.179, 0.8993], ["Be", 0.4483, 0.2483, 0.8474], ["O", 0.22, 0.0849, 0.6706], ["Be", 0.0507, 0.0692, 0.7908], ["Be", 0.9911, 0.4233, 0.742], ["O", 0.3237, 0.5542, 0.859], ["O", 0.9104, 0.0689, 0.9105], ["Be", 0.6456, 0.8835, 0.7881], ["O", 0.986, 0.3965, 0.8092], ["Be", 0.419, 0.7078, 0.6949], ["Be", 0.3198, 0.3182, 0.8961], ["Be", 0.6024, 0.4621, 0.9443], ["O", 0.6741, 0.8229, 0.6737], ["O", 0.5616, 0.9437, 0.8546], ["O", 0.3172, 0.1399, 0.96], ["Be", 0.654, 0.8724, 0.837], ["Be", 0.4699, 0.9795, 0.704], ["Be", 0.4979, 0.7352, 0.7428], ["Be", 0.0041, 0.2829, 0.7941], ["O", 0.9191, 0.9539, 0.7635], ["O", 0.6276, 0.4631, 0.9108], ["Be", 0.2799, 0.0689, 0.7027], ["O", 0.5311, 0.4619, 0.6743], ["O", 0.707, 0.1268, 0.914], ["O", 0.449, 0.6163, 0.7158], ["Be", 0.0396, 0.535, 0.8985], ["Be", 0.9625, 0.1209, 0.8436], ["Be", 0.1498, 0.5665, 0.69], ["Be", 0.0462, 0.0329, 0.7381], ["Be", 0.2343, 0.2079, 0.9449], ["Be", 0.9894, 0.7569, 0.8944], ["O", 0.7047, 0.3391, 0.673], ["Be", 0.3117, 0.5409, 0.8932], ["O", 0.7099, 0.9537, 0.9593], ["O", 0.5068, 0.5046, 0.9601], ["O", 0.4728, 0.9911, 0.9565], ["Hf", 0.8247, 0.635, 0.7413], ["O", 0.6313, 0.2391, 0.7756], ["O", 0.3136, 0.9157, 0.9008], ["Be", 0.5964, 0.8879, 0.8842], ["O", 0.6713, 0.1954, 0.8268], ["O", 0.4369, 0.9762, 0.8103], ["Be", 0.8672, 0.6477, 0.8149], ["O", 0.9894, 0.2868, 0.7587], ["O", 0.0929, 0.9643, 0.811], ["O", 0.3214, 0.2165, 0.7162], ["O", 0.964, 0.977, 0.9597], ["O", 0.9934, 0.6739, 0.7176], ["Be", 0.5571, 0.4681, 0.8817], ["Hf", 0.2329, 0.9121, 0.7946], ["O", 0.6697, 0.0327, 0.7793], ["O", 0.9581, 0.5291, 0.7619], ["O", 0.998, 0.0195, 0.8638], ["O", 0.414, 0.3352, 0.8691], ["Be", 0.5393, 0.0721, 0.8437], ["O", 0.9345, 0.3645, 0.91], ["Be", 0.6518, 0.9098, 0.6984], ["Be", 0.4585, 0.4025, 0.7962], ["Hf", 0.4413, 0.429, 0.7176], ["O", 0.3386, 0.0908, 0.7715], ["Be", 0.8701, 0.3531, 0.6849], ["Be", 0.2249, 0.6161, 0.8618], ["O", 0.2295, 0.3326, 0.9609], ["Be", 0.0836, 0.648, 0.7427], ["O", 0.1725, 0.7802, 0.9586], ["O", 0.1456, 0.5537, 0.7257], ["O", 0.8181, 0.6916, 0.7838], ["O", 0.5007, 0.8531, 0.7107], ["Be", 0.8306, 0.8398, 0.7892], ["Be", 0.2758, 0.5433, 0.741], ["Be", 0.428, 0.6394, 0.7949], ["O", 0.9443, 0.9276, 0.6702], ["O", 0.0481, 0.1535, 0.7123], ["O", 0.7298, 0.363, 0.8728], ["O", 0.3682, 0.6543, 0.765], ["Be", 0.1887, 0.2052, 0.6908], ["O", 0.5058, 0.3063, 0.8141], ["O", 0.4258, 0.5087, 0.8087], ["Be", 0.0559, 0.0965, 0.8964], ["Be", 0.0056, 0.6477, 0.9473], ["Be", 0.6193, 0.1841, 0.6856], ["O", 0.5087, 0.778, 0.8139], ["O", 0.0011, 0.5108, 0.6727], ["O", 0.1123, 0.9585, 0.7186]]}, "structure_after_r2scan": {"lattice_angstrom": [[9.567, 5.524, 0.0], [-9.567, 5.524, 0.0], [0.0, 0.0, 44.427]], "sites_fractional": [["Ga", 0.9987, 0.4987, 0.6299], ["Ga", 0.1554, 0.8264, 0.6303], ["Ga", 0.988, 0.9893, 0.6305], ["Ga", 0.1733, 0.332, 0.6338], ["Ga", 0.3243, 0.6618, 0.632], ["Ga", 0.314, 0.1499, 0.6332], ["Ga", 0.4958, 0.4908, 0.6333], ["Ga", 0.6621, 0.8292, 0.6317], ["Ga", 0.4961, 0.0049, 0.6301], ["Ga", 0.6646, 0.3294, 0.6302], ["Ga", 0.8283, 0.6625, 0.6297], ["Ga", 0.8368, 0.169, 0.6315], ["N", 0.1629, 0.6641, 0.6163], ["N", 0.3229, 0.992, 0.6165], ["N", 0.1557, 0.1598, 0.6168], ["N", 0.3358, 0.501, 0.618], ["N", 0.4942, 0.8323, 0.6193], ["N", 0.4898, 0.32, 0.6186], ["N", 0.6598, 0.6607, 0.6173], ["N", 0.8261, 0.9983, 0.6171], ["N", 0.67, 0.167, 0.6162], ["N", 0.8305, 0.4964, 0.6162], ["N", 0.9911, 0.8272, 0.6147], ["N", 0.0061, 0.335, 0.6178], ["Ga", 0.1665, 0.6668, 0.5727], ["Ga", 0.3314, 0.9995, 0.573], ["Ga", 0.1653, 0.1661, 0.5734], ["Ga", 0.3338, 0.4999, 0.5738], ["Ga", 0.4992, 0.833, 0.5739], ["Ga", 0.4978, 0.3311, 0.5739], ["Ga", 0.6655, 0.6657, 0.5733], ["Ga", 0.8328, 0.0002, 0.5732], ["Ga", 0.6679, 0.1671, 0.5727], ["Ga", 0.8333, 0.4999, 0.5725], ["Ga", 0.9991, 0.833, 0.5721], ["Ga", 0.0017, 0.3334, 0.5736], ["N", 0.0, 0.5, 0.5587], ["N", 0.1667, 0.8333, 0.5587], ["N", 0.0, 0.0, 0.5587], ["N", 0.1667, 0.3333, 0.5587], ["N", 0.3333, 0.6667, 0.5587], ["N", 0.3333, 0.1667, 0.5587], ["N", 0.5, 0.5, 0.5587], ["N", 0.6667, 0.8333, 0.5587], ["N", 0.5, 0.0, 0.5587], ["N", 0.6667, 0.3333, 0.5587], ["N", 0.8333, 0.6667, 0.5587], ["N", 0.8333, 0.1667, 0.5587], ["Ga", 0.0, 0.5, 0.5146], ["Ga", 0.1667, 0.8333, 0.5146], ["Ga", 0.0, 0.0, 0.5146], ["Ga", 0.1667, 0.3333, 0.5146], ["Ga", 0.3333, 0.6667, 0.5146], ["Ga", 0.3333, 0.1667, 0.5146], ["Ga", 0.5, 0.5, 0.5146], ["Ga", 0.6667, 0.8333, 0.5146], ["Ga", 0.5, 0.0, 0.5146], ["Ga", 0.6667, 0.3333, 0.5146], ["Ga", 0.8333, 0.6667, 0.5146], ["Ga", 0.8333, 0.1667, 0.5146], ["N", 0.1667, 0.6667, 0.5002], ["N", 0.3333, 1.0, 0.5002], ["N", 0.1667, 0.1667, 0.5002], ["N", 0.3333, 0.5, 0.5002], ["N", 0.5, 0.8333, 0.5002], ["N", 0.5, 0.3333, 0.5002], ["N", 0.6667, 0.6667, 0.5002], ["N", 0.8333, 1.0, 0.5002], ["N", 0.6667, 0.1667, 0.5002], ["N", 0.8333, 0.5, 0.5002], ["N", 0.0, 0.8333, 0.5002], ["N", 1.0, 0.3333, 0.5002], ["Ga", 0.1667, 0.6667, 0.4562], ["Ga", 0.3333, 1.0, 0.4562], ["Ga", 0.1667, 0.1667, 0.4562], ["Ga", 0.3333, 0.5, 0.4562], ["Ga", 0.5, 0.8333, 0.4562], ["Ga", 0.5, 0.3333, 0.4562], ["Ga", 0.6667, 0.6667, 0.4562], ["Ga", 0.8333, 1.0, 0.4562], ["Ga", 0.6667, 0.1667, 0.4562], ["Ga", 0.8333, 0.5, 0.4562], ["Ga", 0.0, 0.8333, 0.4562], ["Ga", 1.0, 0.3333, 0.4562], ["N", 0.0, 0.5, 0.4418], ["N", 0.1667, 0.8333, 0.4418], ["N", 0.0, 0.0, 0.4418], ["N", 0.1667, 0.3333, 0.4418], ["N", 0.3333, 0.6667, 0.4418], ["N", 0.3333, 0.1667, 0.4418], ["N", 0.5, 0.5, 0.4418], ["N", 0.6667, 0.8333, 0.4418], ["N", 0.5, 0.0, 0.4418], ["N", 0.6667, 0.3333, 0.4418], ["N", 0.8333, 0.6667, 0.4418], ["N", 0.8333, 0.1667, 0.4418], ["Ga", 0.0, 0.5, 0.3977], ["Ga", 0.1667, 0.8333, 0.3977], ["Ga", 0.0, 0.0, 0.3977], ["Ga", 0.1667, 0.3333, 0.3977], ["Ga", 0.3333, 0.6667, 0.3977], ["Ga", 0.3333, 0.1667, 0.3977], ["Ga", 0.5, 0.5, 0.3977], ["Ga", 0.6667, 0.8333, 0.3977], ["Ga", 0.5, 0.0, 0.3977], ["Ga", 0.6667, 0.3333, 0.3977], ["Ga", 0.8333, 0.6667, 0.3977], ["Ga", 0.8333, 0.1667, 0.3977], ["N", 0.1667, 0.6667, 0.3833], ["N", 0.3333, 1.0, 0.3833], ["N", 0.1667, 0.1667, 0.3833], ["N", 0.3333, 0.5, 0.3833], ["N", 0.5, 0.8333, 0.3833], ["N", 0.5, 0.3333, 0.3833], ["N", 0.6667, 0.6667, 0.3833], ["N", 0.8333, 1.0, 0.3833], ["N", 0.6667, 0.1667, 0.3833], ["N", 0.8333, 0.5, 0.3833], ["N", 0.0, 0.8333, 0.3833], ["N", 1.0, 0.3333, 0.3833], ["H", 0.3333, 1.0, 0.3603], ["H", 0.1667, 0.1667, 0.3603], ["H", 0.3333, 0.5, 0.3603], ["H", 0.5, 0.8333, 0.3603], ["H", 0.6667, 0.6667, 0.3603], ["H", 0.6667, 0.1667, 0.3603], ["H", 0.8333, 0.5, 0.3603], ["H", 0.0, 0.8333, 0.3603], ["H", 1.0, 0.3333, 0.3603], ["Ga", 0.0041, 0.5031, 0.0018], ["Ga", 0.171, 0.8311, 0.9995], ["Ga", 0.9995, 0.9987, 0.001], ["Ga", 0.1739, 0.3342, 0.0005], ["Ga", 0.3355, 0.662, 0.0003], ["Ga", 0.3326, 0.1669, 0.0018], ["Ga", 0.5058, 0.5061, 0.0016], ["Ga", 0.675, 0.8541, 0.9965], ["Ga", 0.5012, 0.0016, 0.9994], ["Ga", 0.6703, 0.3416, 0.9997], ["Ga", 0.8424, 0.674, 0.9998], ["Ga", 0.845, 0.1754, 0.9997], ["N", 0.1725, 0.6674, 0.0153], ["N", 0.3356, 0.0001, 0.0144], ["N", 0.1658, 0.1647, 0.0151], ["N", 0.3383, 0.5012, 0.0159], ["N", 0.5021, 0.8355, 0.013], ["N", 0.5016, 0.335, 0.0149], ["N", 0.6756, 0.6808, 0.0121], ["N", 0.8384, 0.0077, 0.0155], ["N", 0.6715, 0.1715, 0.012], ["N", 0.836, 0.5049, 0.015], ["N", 0.009, 0.8376, 0.0149], ["N", 0.0098, 0.34, 0.0153], ["Ga", 0.1676, 0.6669, 0.0587], ["Ga", 0.3332, 0.9993, 0.0583], ["Ga", 0.1659, 0.1663, 0.0587], ["Ga", 0.3335, 0.5, 0.059], ["Ga", 0.5007, 0.8334, 0.0576], ["Ga", 0.5003, 0.3336, 0.0586], ["Ga", 0.6688, 0.6701, 0.0573], ["Ga", 0.8336, 0.0006, 0.0585], ["Ga", 0.6676, 0.1674, 0.0575], ["Ga", 0.8335, 0.5009, 0.0586], ["Ga", 0.0016, 0.8341, 0.0585], ["Ga", 0.0016, 0.3341, 0.0587], ["N", 0.0, 0.5, 0.0729], ["N", 0.1667, 0.8333, 0.0729], ["N", 0.0, 0.0, 0.0729], ["N", 0.1667, 0.3333, 0.0729], ["N", 0.3333, 0.6667, 0.0729], ["N", 0.3333, 0.1667, 0.0729], ["N", 0.5, 0.5, 0.0729], ["N", 0.6667, 0.8333, 0.0729], ["N", 0.5, 0.0, 0.0729], ["N", 0.6667, 0.3333, 0.0729], ["N", 0.8333, 0.6667, 0.0729], ["N", 0.8333, 0.1667, 0.0729], ["Ga", 0.0, 0.5, 0.1169], ["Ga", 0.1667, 0.8333, 0.1169], ["Ga", 0.0, 0.0, 0.1169], ["Ga", 0.1667, 0.3333, 0.1169], ["Ga", 0.3333, 0.6667, 0.1169], ["Ga", 0.3333, 0.1667, 0.1169], ["Ga", 0.5, 0.5, 0.1169], ["Ga", 0.6667, 0.8333, 0.1169], ["Ga", 0.5, 0.0, 0.1169], ["Ga", 0.6667, 0.3333, 0.1169], ["Ga", 0.8333, 0.6667, 0.1169], ["Ga", 0.8333, 0.1667, 0.1169], ["N", 0.1667, 0.6667, 0.1313], ["N", 0.3333, 1.0, 0.1313], ["N", 0.1667, 0.1667, 0.1313], ["N", 0.3333, 0.5, 0.1313], ["N", 0.5, 0.8333, 0.1313], ["N", 0.5, 0.3333, 0.1313], ["N", 0.6667, 0.6667, 0.1313], ["N", 0.8333, 1.0, 0.1313], ["N", 0.6667, 0.1667, 0.1313], ["N", 0.8333, 0.5, 0.1313], ["N", 0.0, 0.8333, 0.1313], ["N", 1.0, 0.3333, 0.1313], ["Ga", 0.1667, 0.6667, 0.1754], ["Ga", 0.3333, 1.0, 0.1754], ["Ga", 0.1667, 0.1667, 0.1754], ["Ga", 0.3333, 0.5, 0.1754], ["Ga", 0.5, 0.8333, 0.1754], ["Ga", 0.5, 0.3333, 0.1754], ["Ga", 0.6667, 0.6667, 0.1754], ["Ga", 0.8333, 1.0, 0.1754], ["Ga", 0.6667, 0.1667, 0.1754], ["Ga", 0.8333, 0.5, 0.1754], ["Ga", 0.0, 0.8333, 0.1754], ["Ga", 1.0, 0.3333, 0.1754], ["N", 0.0, 0.5, 0.1898], ["N", 0.1667, 0.8333, 0.1898], ["N", 0.0, 0.0, 0.1898], ["N", 0.1667, 0.3333, 0.1898], ["N", 0.3333, 0.6667, 0.1898], ["N", 0.3333, 0.1667, 0.1898], ["N", 0.5, 0.5, 0.1898], ["N", 0.6667, 0.8333, 0.1898], ["N", 0.5, 0.0, 0.1898], ["N", 0.6667, 0.3333, 0.1898], ["N", 0.8333, 0.6667, 0.1898], ["N", 0.8333, 0.1667, 0.1898], ["Ga", 0.0, 0.5, 0.2338], ["Ga", 0.1667, 0.8333, 0.2338], ["Ga", 0.0, 0.0, 0.2338], ["Ga", 0.1667, 0.3333, 0.2338], ["Ga", 0.3333, 0.6667, 0.2338], ["Ga", 0.3333, 0.1667, 0.2338], ["Ga", 0.5, 0.5, 0.2338], ["Ga", 0.6667, 0.8333, 0.2338], ["Ga", 0.5, 0.0, 0.2338], ["Ga", 0.6667, 0.3333, 0.2338], ["Ga", 0.8333, 0.6667, 0.2338], ["Ga", 0.8333, 0.1667, 0.2338], ["N", 0.1667, 0.6667, 0.2482], ["N", 0.3333, 1.0, 0.2482], ["N", 0.1667, 0.1667, 0.2482], ["N", 0.3333, 0.5, 0.2482], ["N", 0.5, 0.8333, 0.2482], ["N", 0.5, 0.3333, 0.2482], ["N", 0.6667, 0.6667, 0.2482], ["N", 0.8333, 1.0, 0.2482], ["N", 0.6667, 0.1667, 0.2482], ["N", 0.8333, 0.5, 0.2482], ["N", 0.0, 0.8333, 0.2482], ["N", 1.0, 0.3333, 0.2482], ["H", 0.3333, 1.0, 0.2712], ["H", 0.1667, 0.1667, 0.2712], ["H", 0.3333, 0.5, 0.2712], ["H", 0.5, 0.8333, 0.2712], ["H", 0.6667, 0.6667, 0.2712], ["H", 0.6667, 0.1667, 0.2712], ["H", 0.8333, 0.5, 0.2712], ["H", 0.0, 0.8333, 0.2712], ["H", 1.0, 0.3333, 0.2712], ["O", 0.0821, 0.8204, 0.8647], ["Be", 0.3553, 0.4862, 0.9479], ["O", 0.5812, 0.5909, 0.8606], ["Be", 0.8573, 0.9298, 0.8892], ["Be", 0.413, 0.0962, 0.9456], ["O", 0.2169, 0.6164, 0.9019], ["O", 0.0964, 0.8003, 0.6696], ["Be", 0.0019, 0.895, 0.8439], ["Be", 0.0789, 0.9291, 0.6824], ["Hf", 0.8599, 0.3516, 0.8471], ["O", 0.4252, 0.1137, 0.8589], ["Be", 0.4233, 0.8513, 0.831], ["Be", 0.7182, 0.7241, 0.8572], ["O", 0.5149, 0.8537, 0.9144], ["Be", 0.7778, 0.8909, 0.7408], ["Hf", 0.7317, 0.1723, 0.7453], ["O", 0.8002, 0.7834, 0.7201], ["O", 0.2293, 0.3369, 0.6728], ["O", 0.2444, 0.3978, 0.7356], ["O", 0.7685, 0.0179, 0.7185], ["O", 0.8589, 0.3432, 0.7196], ["Hf", 0.3197, 0.7787, 0.9325], ["Be", 0.5861, 0.0986, 0.7964], ["Be", 0.6765, 0.4896, 0.6848], ["O", 0.171, 0.8009, 0.7581], ["O", 0.9883, 0.4993, 0.9604], ["O", 0.9935, 0.6439, 0.9117], ["Be", 0.234, 0.8571, 0.8716], ["Be", 0.972, 0.6622, 0.6829], ["Be", 0.8069, 0.8004, 0.6846], ["O", 0.6474, 0.4854, 0.7212], ["Be", 0.9177, 0.8374, 0.9428], ["O", 0.8916, 0.7007, 0.9593], ["O", 0.483, 0.1737, 0.9165], ["O", 0.2651, 0.769, 0.8471], ["Be", 0.4735, 0.2328, 0.7773], ["O", 0.6348, 0.8033, 0.7591], ["O", 0.8522, 0.7467, 0.842], ["O", 0.5887, 0.1348, 0.7164], ["Be", 0.2916, 0.1998, 0.7542], ["O", 0.031, 0.6862, 0.8116], ["O", 0.1974, 0.185, 0.9099], ["O", 0.751, 0.8953, 0.8122], ["O", 0.814, 0.6382, 0.6724], ["O", 0.3491, 0.4609, 0.9123], ["Be", 0.9562, 0.3594, 0.945], ["Hf", 0.691, 0.3127, 0.915], ["O", 0.0056, 0.1682, 0.8112], ["Be", 0.9492, 0.5212, 0.7973], ["O", 0.796, 0.473, 0.8147], ["Be", 0.4295, 0.5218, 0.8462], ["Be", 0.8993, 0.1257, 0.6981], ["O", 0.3386, 0.6337, 0.9585], ["O", 0.3215, 0.9641, 0.7115], ["Be", 0.1895, 0.8874, 0.7293], ["Be", 0.8716, 0.0551, 0.9475], ["O", 0.9103, 0.2138, 0.9599], ["Be", 0.6575, 0.3281, 0.8087], ["Be", 0.4031, 0.0714, 0.892], ["O", 0.7071, 0.8576, 0.8714], ["Be", 0.0763, 0.6896, 0.8441], ["O", 0.1387, 0.1585, 0.7624], ["O", 0.4984, 0.0751, 0.6673], ["O", 0.664, 0.3726, 0.9587], ["Be", 0.6122, 0.9877, 0.936], ["Be", 0.1022, 0.2624, 0.7426], ["O", 0.2839, 0.6412, 0.6738], ["O", 0.9104, 0.8376, 0.9075], ["O", 0.8896, 0.1971, 0.8627], ["O", 0.4371, 0.3507, 0.7633], ["O", 0.8603, 0.2055, 0.6731], ["O", 0.0403, 0.5448, 0.8614], ["Be", 0.8534, 0.1794, 0.8993], ["Be", 0.4423, 0.2539, 0.8473], ["O", 0.2175, 0.085, 0.6711], ["Be", 0.0415, 0.0722, 0.7907], ["Be", 0.9799, 0.4237, 0.7426], ["O", 0.3109, 0.5484, 0.8594], ["O", 0.9068, 0.0726, 0.9107], ["Be", 0.635, 0.8845, 0.7886], ["O", 0.9785, 0.3993, 0.8091], ["Be", 0.4127, 0.7133, 0.6947], ["Be", 0.3142, 0.3227, 0.896], ["Be", 0.5977, 0.4621, 0.9447], ["O", 0.6789, 0.8221, 0.6731], ["O", 0.5533, 0.9479, 0.855], ["O", 0.3127, 0.1404, 0.9601], ["Be", 0.6463, 0.8762, 0.8374], ["Be", 0.4612, 0.9893, 0.7003], ["Be", 0.4906, 0.7075, 0.7473], ["Be", 0.9956, 0.2847, 0.7941], ["O", 0.9105, 0.9563, 0.7638], ["O", 0.6208, 0.4623, 0.9113], ["Be", 0.2765, 0.0711, 0.7034], ["O", 0.5278, 0.4678, 0.6736], ["O", 0.7003, 0.125, 0.9138], ["O", 0.4501, 0.6274, 0.7165], ["Be", 0.0319, 0.5359, 0.8987], ["Be", 0.9558, 0.1233, 0.8438], ["Be", 0.1415, 0.5644, 0.6907], ["Be", 0.0379, 0.0343, 0.7382], ["Be", 0.2309, 0.2092, 0.9451], ["Be", 0.9821, 0.7585, 0.8944], ["O", 0.7039, 0.3499, 0.6731], ["Be", 0.3039, 0.5423, 0.8937], ["O", 0.7054, 0.9538, 0.9592], ["O", 0.5032, 0.506, 0.9604], ["O", 0.4683, 0.9919, 0.9568], ["Hf", 0.8163, 0.6331, 0.7419], ["O", 0.6197, 0.2387, 0.7749], ["O", 0.3056, 0.9173, 0.9009], ["Be", 0.5917, 0.8954, 0.8846], ["O", 0.6631, 0.1967, 0.8263], ["O", 0.4271, 0.9787, 0.811], ["Be", 0.858, 0.6501, 0.8151], ["O", 0.9818, 0.2891, 0.7587], ["O", 0.0838, 0.9668, 0.8111], ["O", 0.3154, 0.2178, 0.7166], ["O", 0.9599, 0.9786, 0.9598], ["O", 0.9843, 0.674, 0.7177], ["Be", 0.5538, 0.4743, 0.8826], ["Hf", 0.2231, 0.9143, 0.7952], ["O", 0.6564, 0.0309, 0.7788], ["O", 0.9458, 0.5299, 0.7621], ["O", 0.9923, 0.0227, 0.8639], ["O", 0.4072, 0.3453, 0.868], ["Be", 0.5306, 0.076, 0.8436], ["O", 0.9278, 0.3659, 0.9103], ["Be", 0.6495, 0.9076, 0.6967], ["Be", 0.4517, 0.4045, 0.7964], ["Hf", 0.4307, 0.4303, 0.7157], ["O", 0.3275, 0.0928, 0.772], ["Be", 0.8629, 0.354, 0.6851], ["Be", 0.2161, 0.6148, 0.8621], ["O", 0.2264, 0.334, 0.9609], ["Be", 0.0731, 0.6495, 0.7431], ["O", 0.1681, 0.7823, 0.9588], ["O", 0.1368, 0.5563, 0.7268], ["O", 0.8096, 0.6942, 0.7841], ["O", 0.4984, 0.8697, 0.6999], ["Be", 0.8201, 0.8413, 0.7894], ["Be", 0.2592, 0.5388, 0.7425], ["Be", 0.4158, 0.6345, 0.7983], ["O", 0.945, 0.9293, 0.6704], ["O", 0.0402, 0.1539, 0.7121], ["O", 0.721, 0.3621, 0.8729], ["O", 0.358, 0.6396, 0.7672], ["Be", 0.1819, 0.203, 0.6909], ["O", 0.4988, 0.308, 0.814], ["O", 0.4204, 0.5074, 0.8109], ["Be", 0.0521, 0.0991, 0.8965], ["Be", 1.0, 0.6489, 0.9474], ["Be", 0.6044, 0.1994, 0.6854], ["O", 0.4984, 0.7799, 0.8144], ["O", 0.9953, 0.5101, 0.6731], ["O", 0.1054, 0.9598, 0.7192]]}, "definitions": "The barrier for holes is the channel's valence edge less the insulator's, and that for electrons is the insulator's conduction edge less the channel's. By our own rule, the glass's valence edge passes over one filled level for every 20 anions, which in oxides usually puts it 0.2 to 0.7 eV under the highest, and with nitrogen can put it further. Its conduction edge passes over up to as many empty levels that are spread over fewer than ten atoms.", "run_times": ["r²SCAN and HSE06 on the channel's crystal (4 atoms): 11 s on 16 vCPUs (Intel Xeon).", "melt, quench and vibrations of the glass with PET-MAD, 6 runs (141 atoms): 4,063 to 6,472 s each on 4 vCPUs (AMD EPYC).", "r²SCAN relaxation of the glass in the DFT code, 6 runs (141 atoms): 141 to 442 s each on 16 vCPUs (AMD EPYC, Intel Xeon).", "levels of the glass in the DFT code, once with HSE06 and twice with dielectric-dependent PBE0, 6 runs (141 atoms): 190 to 374 s each on 16 vCPUs (AMD EPYC).", "melt and quench of the insulator on the channel with PET-MAD, 10 runs (324 atoms): 1,219 to 5,759 s each on 16 vCPUs (AMD EPYC, Intel Xeon).", "r²SCAN relaxation of the stack in the DFT code, 10 runs (414 atoms): 370 to 693 s each on 16 vCPUs (AMD EPYC, Intel Xeon)."]}